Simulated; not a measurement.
{"formula": "Pd6Sb2As", "space_group": "P-62m", "property": "electric field gradients and quadrupole couplings", "method": {"name": "r²SCAN", "program": "dft", "known_error": "In our tests on 74 crystals, 83 quadrupole couplings of various elements lay typically 10% from the measured ones, and within 25% four times in five, though small ones can be far off."}, "notes": ["The gradients are for atoms at rest. Vzz is the tensor's principal value of largest size. A coupling is the size of eQVzz/h, for the isotope's tabulated quadrupole moment Q (Stone, IAEA, INDC(NDS)-0833, 2021). A site's number counts its element's sites in the structure's order.", "Spin–orbit coupling is left out, which can move the gradients at and beside Sb. In our tests it moved some heavy elements' by next to nothing, and Bi's in Bi₂Se₃ by over half."], "caution": "Some of these results are doubtful; see the notes after them.", "values": {"sites": {"Pd1": {"Vzz_1e21_V_per_m2": null}, "Pd2": {"Vzz_1e21_V_per_m2": null}, "Sb": {"Vzz_1e21_V_per_m2": 16.3, "asymmetry": 0.0, "isotope": "121Sb", "quadrupole_coupling_size_MHz": 214, "highest_NQR_line_MHz": 64.3}, "As": {"Vzz_1e21_V_per_m2": 3.76, "asymmetry": 0.0, "Vzz_axis": "along c", "isotope": "75As", "quadrupole_coupling_size_MHz": 28.3, "highest_NQR_line_MHz": 14.1}}}, "structure": {"cell": {"a": 7.297, "c": 3.256}, "sites": [["Pd", "3f", 0.2767, 0, 0], ["Pd", "3g", 0.6262, 0, 0.5], ["Sb", "2c", "1/3", "2/3", 0], ["As", "1b", 0, 0, 0.5]], "relaxed_in": "r²SCAN", "starting_structure": "a calculated one from the Alexandria database"}, "ground_state": {"method": "r²SCAN", "program": "dft", "energy_above_hull_meV_per_atom": 46, "magnetic_order": "none"}, "notes_on_the_results": {"notes": ["In 10²¹ V/m², Vzz comes out as +2.29 (asymmetry 0.30) at Pd1 and +1.6 (asymmetry 0.47) at Pd2. That isn't given as a value, since it's what is left of large parts that cancel, on which our codes have disagreed.", "By Löwdin's projections, As's p orbital along the axis of Vzz holds 1.10 electrons, and the two across it 1.22 each on average. These counts move charge from anions to cations, so they compare only between sites with like neighbours, and to about 0.03 electron. In our tests an imbalance of under 0.2 electron followed the gradient poorly.", "At Sb, a coarser mesh of k-points may change the gradient by up to a quarter, or by 0.04 × 10²¹ V/m² where it is small."]}, "run_times": {"this_property": ["r²SCAN single point with electric field gradients (9 atoms, 3,025 k-points): 21 s on 16 vCPUs (AMD EPYC).", "r²SCAN single point with electric field gradients (9 atoms, 1,620 k-points): 43 s on 4 vCPUs (AMD EPYC).", "r²SCAN single point (9 atoms, 735 k-points): 36 s on 4 vCPUs (AMD EPYC).", "Together these used 11 vCPU-minutes."]}}